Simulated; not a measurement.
{"series": "The A step (close-packed, with a square microfacet) on fcc Co(111)", "what_changes": "the terraces' width", "about": "These values are gathered from the members' own records, and the series may have further members that aren't given here. A pair of members is compared in the methods that have both. The methods disagree on it if two put it in opposite orders, each by more than any stated margin, and it's otherwise too close to tell if one is within that margin. Signs are counted likewise. A percentage is null where the mean size is within the margin. Agreement between methods doesn't show that they're right.", "quantities": [{"quantity": "the step's energy, in meV/Å", "methods_and_checks": ["Single points in VASP on PBEsol's structures, each stretched to the method's own bulk lattice, at 0 K and with no reconstruction. The slabs are about 18 Å thick, with 0.3 eV of smearing. The method missed our check against 13 measured step energies: r²SCAN+rVV10 was within 20% on Cu, Ag, Pt and Pb, but far off on TiN(111) and Nb(110). Its dipoles were 28% and 76% under two measured ones. For cobalt, r²SCAN+rVV10 may be unreliable. Unlike PBEsol, RPBE and the LDA, it puts the fcc crystal below the hcp one in our runs, and its energies of steps on fcc Co(100) are 53 to 71% above PBEsol's."], "members": [{"member": "5.7 Å, on (112)", "r²SCAN+rVV10": 170.1, "PBEsol": 213.6, "RPBE": 167.2, "LDA": 230.7}, {"member": "7.8 Å, on (335)", "r²SCAN+rVV10": 170.8, "PBEsol": 215.9, "RPBE": 168.0, "LDA": 233.3}, {"member": "9.9 Å, on (223)", "r²SCAN+rVV10": 170.2, "PBEsol": 215.2, "RPBE": 167.3, "LDA": 233.3}, {"member": "12.0 Å, on (557)", "r²SCAN+rVV10": 171.7, "PBEsol": 216.0, "RPBE": 169.2, "LDA": 232.9}], "agreement": {"margin": 3.0, "all methods": {"on_each_member's_sign": {"agree": 4, "disagree": 0}, "on_each_pair's_order": {"agree": 0, "disagree": 0, "too_close_to_tell": 6}}, "PBEsol against r²SCAN+rVV10": {"on_each_member's_sign": {"agree": 4, "disagree": 0}, "on_each_pair's_order": {"agree": 0, "disagree": 0, "too_close_to_tell": 6}, "mean_difference": 44.5, "mean_absolute_difference_as_percent_of_the_mean_size": 26.1, "mean_absolute_difference_in_changes_between_members_as_percent_of_their_mean_size": null}, "RPBE against r²SCAN+rVV10": {"on_each_member's_sign": {"agree": 4, "disagree": 0}, "on_each_pair's_order": {"agree": 0, "disagree": 0, "too_close_to_tell": 6}, "mean_difference": -2.77, "mean_absolute_difference_as_percent_of_the_mean_size": 1.6, "mean_absolute_difference_in_changes_between_members_as_percent_of_their_mean_size": null}, "LDA against r²SCAN+rVV10": {"on_each_member's_sign": {"agree": 4, "disagree": 0}, "on_each_pair's_order": {"agree": 0, "disagree": 0, "too_close_to_tell": 6}, "mean_difference": 61.9, "mean_absolute_difference_as_percent_of_the_mean_size": 36.2, "mean_absolute_difference_in_changes_between_members_as_percent_of_their_mean_size": null}}}, {"quantity": "the step's dipole, in debye for each period", "methods_and_checks": ["Single points in VASP on PBEsol's structures, each stretched to the method's own bulk lattice, at 0 K and with no reconstruction. The slabs are about 18 Å thick, with 0.3 eV of smearing. The method missed our check against 13 measured step energies: r²SCAN+rVV10 was within 20% on Cu, Ag, Pt and Pb, but far off on TiN(111) and Nb(110). Its dipoles were 28% and 76% under two measured ones. For cobalt, r²SCAN+rVV10 may be unreliable. Unlike PBEsol, RPBE and the LDA, it puts the fcc crystal below the hcp one in our runs, and its energies of steps on fcc Co(100) are 53 to 71% above PBEsol's."], "members": [{"member": "5.7 Å, on (112)", "r²SCAN+rVV10": 0.2, "PBEsol": 0.201, "RPBE": 0.19, "LDA": 0.188}, {"member": "7.8 Å, on (335)", "r²SCAN+rVV10": 0.209, "RPBE": 0.196, "LDA": 0.19}, {"member": "9.9 Å, on (223)", "r²SCAN+rVV10": 0.211, "PBEsol": 0.208, "RPBE": 0.203}, {"member": "12.0 Å, on (557)", "r²SCAN+rVV10": 0.209, "PBEsol": 0.211, "RPBE": 0.2}], "agreement": {"margin": 0.02, "all methods": {"on_each_member's_sign": {"agree": 4, "disagree": 0}, "on_each_pair's_order": {"agree": 0, "disagree": 0, "too_close_to_tell": 6}}, "RPBE against r²SCAN+rVV10": {"on_each_member's_sign": {"agree": 4, "disagree": 0}, "on_each_pair's_order": {"agree": 0, "disagree": 0, "too_close_to_tell": 6}, "mean_difference": -0.01, "mean_absolute_difference_as_percent_of_the_mean_size": 4.8, "mean_absolute_difference_in_changes_between_members_as_percent_of_their_mean_size": null}, "PBEsol against r²SCAN+rVV10": {"on_each_member's_sign": {"agree": 3, "disagree": 0}, "on_each_pair's_order": {"agree": 0, "disagree": 0, "too_close_to_tell": 3}, "mean_difference": 0.0, "mean_absolute_difference_as_percent_of_the_mean_size": 1.0, "mean_absolute_difference_in_changes_between_members_as_percent_of_their_mean_size": null}, "LDA against r²SCAN+rVV10": {"on_each_member's_sign": {"agree": 2, "disagree": 0}, "on_each_pair's_order": {"agree": 0, "disagree": 0, "too_close_to_tell": 1}, "mean_difference": -0.0155, "mean_absolute_difference_as_percent_of_the_mean_size": 7.6, "mean_absolute_difference_in_changes_between_members_as_percent_of_their_mean_size": null}}}]}